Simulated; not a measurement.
{"formula": "K2CuZnF6", "space_group": "P4/mmm", "property": "magnetic ordering temperature, exchange couplings and magnons", "method": {"name": "r²SCAN+U (U = 3 eV on Cu) fit to collinear orders' energies, with a classical Monte Carlo", "program": "The DFT code and UppASD 6.0.2", "known_error": "Our tests had too few crystals with such spins to give its error."}, "notes": ["These values belong to the calculated collinear order, which may well not be the real one, and another order would have others.", "The couplings are from the energies of collinear orders, with the relaxed crystal held. 14 runs were made, in cells of up to 40 atoms. The k-meshes have 16 to 36 points.", "The Curie–Weiss temperature is much rougher than an ordering temperature, and can have the wrong sign where couplings compete.", "With the same couplings, quantum spins S would have mean-field and Curie–Weiss temperatures (S + 1)/S times as large as these classical ones.", "With a U the couplings and magnons may still be too strong. Classical spins order too low, which can hide that in the temperature.", "The remaining notes are on the crystal's structure and ground state.", "In our tests on five chlorides and bromides, the gap in r²SCAN with a U was up to 1.5 eV too narrow. We have tested no fluoride, whose gap may be several eV too narrow.", "r²SCAN+U can choose the wrong magnetic order, or give one to a crystal that really has none."], "caution": "Some of these results are doubtful; see the notes after them.", "structure": {"cell": {"a": 4.09, "c": 7.866}, "sites": [["K", "2g", 0, 0, 0.2423], ["Cu", "1c", 0.5, 0.5, 0], ["Zn", "1d", 0.5, 0.5, 0.5], ["F", "2e", 0, 0.5, 0.5], ["F", "2f", 0, 0.5, 0], ["F", "2h", 0.5, 0.5, 0.244]], "relaxed_in": "r²SCAN+U (U = 3 eV on Cu)", "starting_structure": "a calculated one, made by putting other elements into a structure from the Materials Project or the Crystallography Open Database and relaxing it with the learned potential PET-OMat"}, "values": {"neel_temperature_K": null}, "ground_state": {"method": "r²SCAN+U", "program": "dft", "energy_above_hull_meV_per_atom": 16, "magnetic_order": "antiferromagnetic", "kind_of_order_is_decided_in_this_method": false}, "notes_on_the_results": {"notes": ["Without a U, this fit gave KCuF₃ five times its measured temperature, so with spins on Cu none of the figures below is given as a value.", "They are fitted to E = −Σ J e·e over pairs of unit vectors, so a positive J favours parallel spins. There are 4 couplings, out to 8.2 Å, which take in those of longer bonds. Of the couplings, 2 are too small to tell from none, and taken as none. The fit misses the energies by 0.04 meV per spin, where those energies span 4.3 meV per spin. The spins are Cu 1.0 μB, by the orders' net moments.", "The chief couplings in meV, each with the first atom's number of such neighbours and how their spins lie: Cu–Cu −1.06 (4 at 4.09 Å, opposed), −0.34 (4 at 5.78 Å, parallel).", "All of one atom's couplings add up to: Cu +2.90 meV. In such a sum each counts as positive where it favours this order. In the model, parallel spins lie 4.3 meV per spin above this order, with the structure held.", "In the model this order is stable against every small turn, so no spiral, canting or other order lies lower.", "In a classical Monte Carlo (UppASD) it orders at 3.2 K, against 11 K in mean field. In one direction its order has next to no stiffness, since its layers or chains are hardly coupled or since couplings cancel, and a lone layer or chain of such spins never quite orders. So the Monte Carlo's figure is only an estimate: the temperature at which the order spreads across the finite sample that was simulated, or across one of its layers. Whether and where the real crystal orders would depend on its anisotropy and on quantum fluctuations, which are left out. Couplings that oppose this order cancel 32% of those that favour it. The Monte Carlo's figure is sensitive to errors in that share. The Curie–Weiss temperature is −22 K for these classical spins.", "Magnons, by UppASD's linear spin-wave theory without anisotropy: their band is 5.8 meV wide, and long waves travel at 2.2 km/s in the fastest direction. The long waves' speed in the slowest direction couldn't be settled.", "The remaining notes are on the crystal's structure and ground state.", "The magnetic order is undecided, since a last start reached a state below the one that is given, and no other orders were tried there.", "Relaxed from bonds that are long and short in turn from ion to ion, which the starting structure's symmetry forbids, the crystal reaches a state with parallel spins that lies 143 meV per Cu below the state that is given, with a gap of about 2.7 eV. That shifts atoms by up to 0.16 Å, and the gain includes any tilts or other moves that come with it. So it would distort, and the values are the undistorted crystal's."]}, "run_times": {"this_property": ["r²SCAN+U single point, 14 runs (spin-polarised): from 18 s (20 atoms, 36 k-points) to 75 s (40 atoms, 16 k-points) on 4 vCPUs (Intel Xeon), summing to 8.7 min.", "UppASD, classical Heisenberg Monte Carlo temperature scan with the model's ground state and spin waves (2 spins and 8 couplings per cell, supercells of some thousands of spins): 55 s on 16 vCPUs (AMD EPYC).", "Together these used 50 vCPU-minutes."]}}